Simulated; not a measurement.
{"material": "amorphous Al₅₀Hf₃₉Sc₁₁ oxynitride with 47% N", "nominal_atomic_percent": {"Al": 21.08, "Hf": 16.44, "N": 27.19, "O": 30.66, "Sc": 4.64}, "how_its_cells_were_made": "The learned potential PET-MAD-S 1.6 cooled 6 melts of about 101 atoms (starting temperature 4200 to 4500 K) at 91 to 98 K/ps, with its pressure corrected to DFT's, to 45% of their starting temperature, and then to 300 K in a few ps. VASP, in r²SCAN+rVV10 without spin, then relaxed each glass's atoms and volume at 0 K. Springs kept the hot anions from pairing. So fast a quench leaves more disorder than a real glass has, and the composition may really crystallise or unmix.", "cells": 6, "density": {"method": "The volume that VASP's r²SCAN+rVV10 gave after the learned potential's quench.", "known_error": "It was 4% from the measured density (root mean square) in 45 oxide glasses and dense films.", "g_per_cm3": 6.33}, "thermal_conductivity": {"method": "Calculated by the harmonic theory of Allen and Feldman, in r²SCAN+rVV10 without spin, by our plane-wave PAW DFT code. That relaxed each cell's atoms again at its volume, to 0.003 eV/Å, and found its force constants by perturbation theory, at 500 eV and Γ. They were interpolated to 4×4×4 wavevectors, with the long-ranged forces of the Born charges. A mode's diffusivity sums its couplings to the others by the heat flux, and we gave that sum's delta function a Gaussian's standard deviation of 1.3 to 1.4 meV, which is four spacings of the lower half of the modes. The modes have Bose–Einstein statistics, and the structure is frozen at every temperature. Anharmonicity, the long free paths of sound waves, any electrons' heat and a film's interfaces are left out.", "known_error": "It usually reads low, and it failed its check on films. For about 55 bulk oxide glasses at room temperature, it gave a median 0.8 of the measured value, and 0.65 to 1.1 for eight in ten. About a quarter of those were measured as diffusivities, which we multiplied by our own heat capacities. For 19 oxide and nitride films the median was 0.8 too, but that range was 0.5 to 1.6, and it predicted the changes between one laboratory's films no better than assuming none. In–Zn and In–Ga–Zn oxides read 0.45 to 0.75, and no oxide of Hf or Zr could be checked. Other temperatures are nearly unchecked, and the cold values can be much lower still, as Si₃N₄'s was at 100 K.", "numerical_tests": "In tests on three to fourteen oxide cells each, other k-points, a higher cutoff or HSE06 moved the value at 300 K by under 2%. Twice the atoms moved Al₂O₃'s by 2%, and SiO₂'s by −1 ± 8%. VASP's force constants, with our own sum, agreed within 3% in two cells.", "at_300_k_w_per_m_k": 0.84, "its_standard_error_over_the_cells": 0.007, "by_cell_at_300_k_w_per_m_k": {"1": 0.829, "2": 0.851, "3": 0.83, "4": 0.828, "5": 0.872, "6": 0.83}, "thermal_diffusivity_at_300_k_mm2_per_s": 0.351, "by_temperature_w_per_m_k": {"100 K": 0.353, "150 K": 0.523, "200 K": 0.659, "250 K": 0.763, "300 K": 0.84, "400 K": 0.941, "500 K": 0.999, "600 K": 1.03}}, "minimum_thermal_conductivity": {"method": "Cahill and Pohl's formula, for comparison, with the speeds of sound from Voigt's averages of VASP's r²SCAN+rVV10 elastic constants. For those a learned potential proposed how the ions follow a strain.", "known_error": "For about 75 oxides and nitrides, the value at 300 K was a median 1.0 times the measured one, and 0.7 to 1.6 for eight in ten. Such cells' Young's moduli average about a fifth under the measured ones, so the speeds are probably a tenth low.", "longitudinal_and_transverse_speeds_km_per_s": [5.79, 3.09], "at_300_k_w_per_m_k": 1.1, "at_high_temperature_w_per_m_k": 1.3}, "thermodynamics": {"method": "Our harmonic sums over the same r²SCAN+rVV10 modes of our DFT code, at constant volume.", "known_error": "They weren't checked against measurements. They leave out anharmonicity, expansion, the glass transition and the configurational entropy.", "heat_capacity_j_per_g_k": {"100 K": 0.136, "150 K": 0.215, "200 K": 0.282, "250 K": 0.337, "300 K": 0.379, "400 K": 0.434, "500 K": 0.467, "600 K": 0.488}, "vibrational_entropy_at_300_k_j_per_k_and_mole_of_atoms": 16.7, "zero_point_energy_mev_per_atom": 79.6}, "vibrations": {"method": "Our sums over the same harmonic r²SCAN+rVV10 modes and Allen–Feldman diffusivities of our DFT code, with the cells pooled. A participation ratio is 1 where all atoms share a mode's energy equally.", "known_error": "They weren't checked against measurements. In four cells of various glasses, VASP's wavenumbers agreed within about 5 cm⁻¹ (root mean square). So small a cell describes the lowest band poorly, and overstates a localised mode's participation ratio.", "columns": ["per cent of the modes", "their mean diffusivity in mm²/s", "per cent of the conductivity at 300 K", "their mean participation ratio at Γ", "per cent of the infrared intensity at Γ, by the Born charges of every cell"], "by_wavenumber_per_cm": {"0 to 50": [1.1, 1.102, 4.8, 0.13, 0.1], "50 to 100": [5.6, 0.495, 11.3, 0.16, 0.6], "100 to 150": [7.8, 0.353, 10.9, 0.19, 1.0], "150 to 200": [6.8, 0.336, 8.9, 0.3, 2.1], "200 to 250": [6.7, 0.351, 8.8, 0.35, 3.3], "250 to 300": [6.8, 0.37, 8.9, 0.38, 4.5], "300 to 350": [6.7, 0.366, 8.3, 0.39, 6.1], "350 to 400": [6.9, 0.358, 7.7, 0.4, 6.0], "400 to 450": [6.8, 0.343, 6.8, 0.39, 9.1], "450 to 500": [6.3, 0.311, 5.3, 0.34, 9.3], "500 to 550": [6.5, 0.275, 4.5, 0.33, 11.3], "550 to 600": [5.6, 0.279, 3.5, 0.32, 9.5], "600 to 650": [5.1, 0.269, 2.8, 0.3, 10.7], "650 to 700": [5.0, 0.256, 2.3, 0.26, 8.1], "700 to 750": [4.7, 0.254, 1.9, 0.25, 6.9], "750 to 800": [4.5, 0.24, 1.6, 0.22, 5.0], "800 to 850": [3.6, 0.238, 1.1, 0.17, 3.3], "850 to 900": [2.4, 0.201, 0.6, 0.14, 1.9], "900 to 950": [0.9, 0.105, 0.1, 0.04, 0.8], "950 to 1000": [0.2, 0.047, 0.0, 0.02, 0.3]}}, "dielectric_response": {"method": "Perturbation theory in r²SCAN+rVV10 by our DFT code, on a shifted 2×2×2 mesh, with the ions' part from the harmonic modes at Γ. One soft mode can dominate that part in a cell, so these are medians over every cell.", "known_error": "These weren't themselves checked against measurements. In 356 oxide cells both constants were a median 2% above those of a method in VASP, whose static constant erred by about 25% against measured oxides. That one was 1.6 to 1.8 times too high for five of nine films with much La or Zr, and only 0.4 to 0.6 of the four highest measured constants, those of Nb₂O₅, SrTa₂O₆, LaLuO₃ and a bismuth borate.", "electronic_dielectric_constant": 4.76, "static_dielectric_constant": 17.8, "mean_born_charges_e": {"Al": 2.8, "Hf": 4.48, "N": -2.84, "O": -2.36, "Sc": 3.64}}, "run_times": ["r²SCAN+rVV10 relaxation, perturbation theory with a field and Allen–Feldman sums in our DFT code, 6 runs (97 to 102 atoms): 525 to 703 s each on 16 vCPUs (AMD EPYC)."]}